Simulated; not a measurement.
{"material": "amorphous SiO₂/largely crystalline HfO₂ with an oxide layer of 50% La and 50% Pm", "family": "dipole layers between amorphous silica and largely crystalline hafnia", "design": {"dopant": "La", "codopant": "Pm", "share": 50}, "added_cations_1e14_per_cm2": {"La": 3.63, "Pm": 3.63}, "method": "Learned potentials made this structure. NEP89 quenched the two films, and PET-MAD relaxed them, and then, with every mass set to 25 u, melted the middle of the stack at 5000 K, held it at 3200 K for 4.5 ps, cooled it to 1400 K in 9 ps and then to 100 K, and relaxed it. r²SCAN in our DFT code at 500 eV (PAW, Γ point, dipole correction) then relaxed it for up to 12 steps, towards 0.12 eV/Å. Atoms tagged 0 stayed where the potentials put them, and those tagged 2 moved as one body. The undoped stacks' and crystalline oxides' values were calculated beforehand in our DFT code, with the same PAW files. A threshold shift is the vacuum step of a blank, which is the same stack with a layer of HfO₂, less this stack's. The learned potential is poor for open 4f shells, so it melted La in place of Pm, and only the DFT relaxation tells the two apart. There Pm is trivalent, with its 4f electrons held in the core, so their levels are left out of the gap.", "check_against_measurements": "This method missed its check: for six elements, differences between mean shifts were 0.32 V off, where 0.25 was allowed and predicting no change gives 0.44. That supports a large change's direction, and not its size. The other quantities are unchecked. No measured shift was compared for Pm.", "limits": "There is no silicon channel, gate metal or fixed charge, and the layer was put at the interface by hand. The potentials have no explicit long-range electrostatics. PET-MAD's energies favour large dipoles more than r²SCAN's do, so it probably exaggerates differences between layers. The slab's free faces can set its gap. The melt's height is fixed by an assumed volume for each oxide, which the added thickness mostly repeats.", "note": "This is one small glass. Its step scatters from glass to glass by 0.6 to 1.2 V, depending on the layer, so only the mean of many is a prediction. A state's shares are as our DFT code divides it among the atoms, and another division would give other shares.", "caution": "Some of these results are doubtful; see the notes after them.", "zero_of_the_shifts": "The blank only adds HfO₂ to HfO₂, which should shift nothing, yet its vacuum step lies 0.26 ± 0.05 V from that of the stack with no layer, for an unknown cause. So the zero of these shifts is unsure by about that much, and those from the blank were mostly more negative than the measured ones.", "threshold_shift_of_all_cells_V": {"mean": -0.675, "standard_error": 0.064, "cells": 128, "mean_from_the_stack_with_no_layer": -0.411}, "r2SCAN": {"vacuum_step_hafnia_less_silica_eV": -0.67, "slab_gap_eV": 4.018, "highest_filled_state_shares": {"O": 0.94, "Si": 0.0, "Hf": 0.01, "La": 0.02, "Pm": 0.03}, "lowest_empty_state_shares": {"O": 0.58, "Si": 0.35, "Hf": 0.01, "La": 0.03, "Pm": 0.04}, "threshold_shift_V": -0.597, "largest_force_left_eV_per_angstrom": 0.48, "dopants": {"La": {"effective_coordination_number": 5.78, "oxygen_bond_angstrom": 2.47, "share_of_its_oxygens_on_Si": 0.55, "share_of_its_oxygens_on_Hf": 0.45}, "Pm": {"effective_coordination_number": 5.62, "oxygen_bond_angstrom": 2.374, "share_of_its_oxygens_on_Si": 0.65, "share_of_its_oxygens_on_Hf": 0.3}}, "Si_O_Si_bridges": 41, "oxygens_on_one_Si": 14, "O_O_bonds": 0}, "structure_from_the_learned_potentials": {"cell_angstrom": [10.5, 10.5, 30.0], "elements": "O O Si O O O O O O Si Si O Si Si Si O O O Si O O O Si O O O Si Si O O Si O O O Si O Si O O Si O O O O O Si O Si O Si Si O O Si Si Si O O O O O Si O O O O Si Si O O O O Hf O O Hf Hf O O Hf O O O Hf O O O O O O O O O Hf O O O Hf Hf O O Hf O Hf O O Hf O Hf O Hf O O O Hf O Hf Hf O O O O O Hf Hf O Hf Hf Hf Hf O O O O O O Hf O O O O Hf O O O O La O O La Pm O O La Pm O O O O Pm Pm O La O", "tags": "01111011100000101111101111100001011011100010001001100011011011101101010121122121111122211211222211222111122221212111122222112112111111221122222211111111111111111111", "positions_angstrom": [[4.499, 5.243, 8.303], [2.426, 2.649, 9.545], [8.755, 5.238, 12.743], [7.195, 0.71, 13.815], [3.523, 2.301, 11.802], [5.368, 9.921, 8.133], [8.818, 1.614, 11.972], [0.106, 8.723, 11.879], [2.095, 6.743, 13.096], [0.792, 3.009, 8.954], [7.914, 2.068, 6.679], [8.447, 5.785, 8.813], [2.76, 0.124, 5.939], [0.438, 2.083, 6.169], [7.671, 6.202, 10.171], [2.792, 8.955, 5.526], [7.863, 5.144, 11.388], [8.405, 7.594, 10.513], [1.701, 6.209, 14.639], [3.041, 6.316, 15.553], [8.131, 9.412, 12.235], [0.823, 3.657, 5.784], [3.908, 9.681, 11.6], [5.218, 1.344, 9.985], [9.714, 0.068, 13.984], [8.193, 4.894, 14.2], [3.962, 2.508, 10.235], [3.788, 9.513, 8.327], [1.086, 4.467, 8.235], [6.609, 2.054, 5.674], [2.963, 7.455, 6.356], [3.984, 8.222, 12.287], [4.731, 3.863, 6.049], [9.141, 6.839, 12.881], [4.716, 5.415, 9.889], [4.02, 1.155, 5.521], [3.592, 6.621, 12.371], [3.881, 10.226, 19.025], [5.126, 0.039, 12.27], [8.201, 5.135, 7.356], [9.337, 1.757, 5.926], [6.716, 5.608, 6.787], [0.567, 7.278, 15.089], [8.079, 3.522, 7.384], [2.84, 0.066, 7.558], [6.01, 0.874, 8.549], [6.071, 6.311, 10.008], [5.057, 2.26, 6.207], [9.622, 5.495, 6.586], [10.03, 2.656, 11.673], [8.533, 0.314, 12.944], [3.342, 8.028, 7.834], [1.396, 0.926, 5.479], [5.08, 5.308, 6.774], [2.374, 1.565, 12.635], [0.575, 9.789, 17.184], [7.493, 1.018, 7.87], [9.886, 4.072, 12.438], [4.828, 3.871, 10.327], [1.676, 6.366, 6.373], [3.57, 6.131, 10.794], [5.528, 0.766, 13.684], [10.158, 2.93, 10.067], [4.261, 6.503, 5.976], [3.649, 9.567, 9.993], [2.358, 3.212, 16.832], [0.707, 5.04, 6.723], [9.124, 8.16, 11.849], [0.707, 1.94, 7.751], [4.476, 5.662, 13.287], [5.08, 1.998, 7.82], [5.293, 2.338, 14.007], [9.146, 4.663, 22.982], [3.775, 2.333, 18.732], [7.462, 10.196, 18.89], [3.894, 2.076, 24.088], [7.394, 2.077, 24.09], [0.39, 2.503, 18.607], [5.643, 6.025, 24.463], [2.284, 8.792, 19.313], [2.067, 10.2, 20.834], [7.212, 7.699, 15.689], [9.067, 7.359, 20.68], [9.112, 8.784, 19.285], [0.39, 8.799, 22.706], [9.147, 3.22, 24.512], [3.894, 8.798, 22.703], [3.986, 7.64, 18.823], [7.313, 4.561, 18.896], [3.898, 6.077, 22.504], [0.957, 0.374, 16.073], [0.428, 7.828, 19.079], [7.388, 8.797, 22.705], [9.138, 9.911, 22.989], [7.392, 6.078, 22.504], [9.139, 0.777, 24.462], [3.883, 4.906, 18.761], [0.459, 6.294, 20.434], [5.642, 9.915, 22.992], [7.398, 3.548, 22.696], [2.143, 3.218, 24.505], [0.369, 1.158, 20.315], [5.825, 2.196, 20.107], [5.48, 3.598, 18.434], [9.205, 4.889, 20.744], [0.394, 6.079, 22.503], [5.646, 4.665, 22.981], [5.643, 0.78, 24.468], [0.391, 7.322, 24.092], [5.651, 10.216, 20.87], [3.892, 7.323, 24.092], [2.085, 2.225, 20.509], [9.138, 8.466, 24.517], [5.614, 4.912, 20.861], [9.324, 3.868, 18.875], [2.168, 4.88, 20.79], [7.333, 6.126, 20.359], [0.392, 2.075, 24.086], [2.142, 6.023, 24.459], [3.896, 3.547, 22.694], [2.142, 0.776, 24.459], [0.39, 0.828, 22.503], [9.154, 4.262, 16.886], [7.38, 1.01, 20.437], [7.389, 7.322, 24.093], [0.495, 5.07, 18.799], [2.154, 3.641, 18.889], [2.142, 9.91, 22.987], [5.682, 8.911, 19.228], [3.969, 6.174, 20.385], [2.262, 7.371, 20.725], [5.82, 2.05, 17.138], [5.468, 9.24, 17.239], [9.215, 10.171, 20.838], [3.9, 0.828, 22.505], [2.142, 8.466, 24.515], [3.912, 1.172, 20.408], [0.4, 10.336, 18.758], [7.39, 0.828, 22.506], [0.394, 3.548, 22.692], [5.639, 8.469, 24.521], [2.146, 4.662, 22.981], [9.142, 6.025, 24.46], [5.645, 3.222, 24.507], [7.431, 7.595, 18.745], [5.017, 10.398, 14.941], [9.014, 6.5, 15.961], [2.451, 1.815, 14.21], [5.539, 4.65, 16.554], [3.805, 0.696, 16.79], [5.059, 7.033, 16.408], [5.709, 7.401, 20.619], [2.572, 10.442, 12.267], [3.698, 3.963, 14.826], [1.065, 9.255, 13.836], [1.262, 4.663, 14.628], [2.013, 9.008, 17.264], [8.977, 2.19, 20.15], [0.881, 1.935, 12.15], [7.45, 10.075, 16.228], [7.196, 3.123, 15.459], [8.642, 1.608, 16.185], [0.32, 2.635, 15.8], [9.621, 9.008, 17.06]]}, "structure_after_r2SCAN": {"cell_angstrom": [10.5, 10.5, 30.0], "elements": "O O Si O O O O O O Si Si O Si Si Si O O O Si O O O Si O O O Si Si O O Si O O O Si O Si O O Si O O O O O Si O Si O Si Si O O Si Si Si O O O O O Si O O O O Si Si O O O O Hf O O Hf Hf O O Hf O O O Hf O O O O O O O O O Hf O O O Hf Hf O O Hf O Hf O O Hf O Hf O Hf O O O Hf O Hf Hf O O O O O Hf Hf O Hf Hf Hf Hf O O O O O O Hf O O O O Hf O O O O La O O La Pm O O La Pm O O O O Pm Pm O La O", "tags": "01111011100000101111101111100001011011100010001001100011011011101101010121122121111122211211222211222111122221212111122222112112111111221122222211111111111111111111", "positions_angstrom": [[4.499, 5.243, 8.303], [2.422, 2.636, 9.529], [8.596, 4.671, 12.726], [7.344, 0.63, 13.689], [3.504, 2.089, 11.772], [5.368, 9.921, 8.133], [8.851, 1.035, 11.578], [0.09, 8.212, 12.009], [2.342, 6.598, 13.145], [0.792, 3.009, 8.954], [7.914, 2.068, 6.679], [8.447, 5.785, 8.813], [2.76, 0.124, 5.939], [0.438, 2.083, 6.169], [7.67, 5.964, 10.228], [2.792, 8.955, 5.526], [7.881, 4.724, 11.268], [8.302, 7.321, 10.801], [1.833, 5.981, 14.618], [3.146, 5.876, 15.549], [8.259, 8.971, 12.722], [0.823, 3.657, 5.784], [4.011, 9.532, 11.55], [5.223, 1.273, 9.973], [9.992, 0.149, 13.748], [7.873, 4.329, 14.11], [3.941, 2.403, 10.225], [3.788, 9.513, 8.327], [1.086, 4.467, 8.235], [6.609, 2.054, 5.674], [2.963, 7.455, 6.356], [4.202, 8.071, 12.164], [4.731, 3.863, 6.049], [9.138, 6.231, 12.989], [4.726, 5.28, 9.897], [4.02, 1.155, 5.521], [3.822, 6.502, 12.422], [3.949, 9.357, 18.782], [5.241, -0.104, 12.169], [8.201, 5.135, 7.356], [9.337, 1.757, 5.926], [6.716, 5.608, 6.787], [0.712, 7.107, 14.984], [8.079, 3.522, 7.384], [2.84, 0.066, 7.558], [6.01, 0.874, 8.549], [6.086, 6.136, 10.069], [5.057, 2.26, 6.207], [9.622, 5.495, 6.586], [9.968, 2.218, 11.488], [8.65, 0.04, 12.889], [3.342, 8.028, 7.834], [1.396, 0.926, 5.479], [5.08, 5.308, 6.774], [2.313, 1.294, 12.49], [0.618, 8.975, 16.986], [7.493, 1.018, 7.87], [9.677, 3.43, 12.53], [4.843, 3.732, 10.291], [1.676, 6.366, 6.373], [3.622, 5.912, 10.896], [5.682, 0.45, 13.643], [10.091, 2.887, 9.992], [4.261, 6.503, 5.976], [3.645, 9.521, 9.968], [2.329, 2.439, 16.676], [0.707, 5.04, 6.723], [9.11, 7.682, 12.135], [0.707, 1.94, 7.751], [4.842, 5.761, 13.403], [5.08, 1.998, 7.82], [5.22, 1.906, 14.146], [9.166, 3.715, 22.746], [3.764, 1.475, 18.573], [7.474, 9.31, 18.603], [3.914, 1.128, 23.852], [7.414, 1.129, 23.854], [0.391, 1.629, 18.408], [5.663, 5.078, 24.227], [2.314, 7.908, 19.097], [2.128, 9.289, 20.614], [7.524, 7.15, 15.368], [9.088, 6.457, 20.453], [9.128, 7.896, 19.047], [0.41, 7.852, 22.47], [9.167, 2.273, 24.276], [3.914, 7.851, 22.467], [3.982, 6.79, 18.685], [7.347, 3.66, 18.685], [3.918, 5.129, 22.268], [0.982, -0.429, 15.869], [0.439, 6.945, 18.831], [7.408, 7.85, 22.469], [9.159, 8.964, 22.753], [7.412, 5.131, 22.268], [9.16, -0.171, 24.226], [3.818, 4.036, 18.587], [0.455, 5.412, 20.208], [5.662, 8.968, 22.756], [7.418, 2.601, 22.46], [2.163, 2.271, 24.27], [0.345, 0.282, 20.108], [5.82, 1.275, 19.939], [5.46, 2.824, 18.409], [9.223, 3.966, 20.514], [0.414, 5.132, 22.267], [5.667, 3.717, 22.745], [5.663, -0.168, 24.233], [0.411, 6.374, 23.856], [5.697, 9.246, 20.625], [3.912, 6.375, 23.856], [2.07, 1.305, 20.331], [9.158, 7.519, 24.281], [5.61, 3.959, 20.569], [9.33, 2.978, 18.635], [2.158, 3.962, 20.592], [7.371, 5.231, 20.118], [0.412, 1.128, 23.85], [2.162, 5.076, 24.223], [3.916, 2.6, 22.458], [2.162, -0.171, 24.223], [0.41, -0.12, 22.267], [9.171, 3.559, 16.654], [7.375, 0.077, 20.2], [7.409, 6.375, 23.857], [0.496, 4.185, 18.594], [2.13, 2.764, 18.767], [2.162, 8.963, 22.751], [5.693, 7.953, 18.943], [3.96, 5.308, 20.167], [2.236, 6.463, 20.518], [5.831, 1.353, 17.039], [5.507, 8.324, 16.932], [9.205, 9.255, 20.605], [3.92, -0.12, 22.269], [2.162, 7.518, 24.279], [3.913, 0.254, 20.2], [0.422, 9.488, 18.563], [7.41, -0.119, 22.27], [0.414, 2.601, 22.456], [5.659, 7.522, 24.285], [2.166, 3.715, 22.745], [9.163, 5.078, 24.225], [5.665, 2.275, 24.271], [7.475, 6.69, 18.516], [5.323, 9.86, 14.778], [9.264, 5.855, 15.702], [2.228, 1.521, 14.059], [5.564, 4.042, 16.443], [3.947, -0.074, 16.652], [5.454, 6.317, 15.672], [5.747, 6.463, 20.38], [2.648, 10.167, 12.271], [3.531, 3.465, 15.023], [1.147, 9.005, 13.74], [1.168, 4.512, 14.61], [2.07, 8.254, 17.1], [8.959, 1.282, 19.92], [0.909, 1.573, 11.761], [7.502, 9.342, 16.157], [7.192, 2.522, 15.533], [8.631, 0.897, 16.245], [0.224, 1.823, 15.602], [9.635, 8.251, 16.871]]}, "notes_on_the_results": {"known_limit": "Where our DFT code holds a lanthanide's 4f shell in the core, it uses pslibrary's PAW files with an added f projector. That projector was set by agreement with VASP, so a repeat in VASP isn't wholly independent. "}, "run_times": ["melt and quench of 2 cells with the learned potential PET-MAD, 64 runs (164 atoms): 2,078 to 4,706 s each on 4 vCPUs (AMD EPYC, Intel Xeon).", "r²SCAN relaxation in our DFT code, 128 runs (164 atoms): 149 to 1,070 s each on 16 vCPUs (AMD EPYC, Intel Xeon).", "HSE06 single point in our DFT code, 4 runs (164 atoms): 526 to 915 s each on 16 vCPUs (AMD EPYC, Intel Xeon)."]}